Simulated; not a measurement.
{"guest": "As", "face": "NbSi₂(10-12)", "about": "As in place of Nb, from the face inwards. That bears on whether it gathers at the face of a growing film of NbSi2, or is buried in it. The face was cut from the crystal with a = 4.81, c = 6.61 Å, with Si outermost.", "method": "Plane-wave PAW DFT in VASP 6.6.1, with its usual datasets at 450 eV. rev-vdW-DF2 made the structures, from the proposals of the learned potential PET-MAD. RPBE, BEEF-vdW and r²SCAN+rVV10 are single points on those, with all lengths scaled to each one's own lattice. The face is an ideal one, in a small cell with no other defect, and energies are electronic unless they say otherwise. The slab is Nb24Si52, 10.2 Å thick with its lowest 24 atoms held, in a cell of 1.02 nm² by 23.9 Å. Its k-mesh is 2×2 shifted for structures and 4×3 shifted for energies, which are extrapolated from a Gaussian smearing of 0.2 eV, and have a dipole correction. The slab's runs have no spin, and each state was tested for a magnet from one start in rev-vdW-DF2. As the clean slab relaxed, an atom moved by 0.39 Å from the ideal cut. Against rev-vdW-DF2's, lengths are +0.5% in RPBE, +0.0% in BEEF-vdW, -0.4% in r²SCAN+rVV10. The guest is counted from AsH3 less 3/2 H2, in the gas, and the atom that it replaces from solid Nb, which needn't be in equilibrium with this compound.", "search": "One Nb atom was replaced in each of 4 of its planes. At each site, PET-MAD relaxed 32 starts up to 1.5 Å off the site, and DFT the lowest one or two that stayed within 2.4 Å of it and left the other atoms on theirs. Any structure in which whole planes of the film had slid was set aside, even if lower, since these values are for the unfaulted film. The guest may be lower between the atoms, on top of the face, or where a neighbour has filled the site, none of which is sought here, and nor is any barrier.", "known_errors": ["Our check against measurements, mostly quoted ones, had only lone atoms in pure metals, with no halogen and only two on a lattice site. It added the interstitials' zero-point energies. For the deepest H's energy against the enthalpy of solution in the bulk, in 14 cases (H), rev-vdW-DF2 was off by a mean 0.11 eV (24% of their mean size), and by 21% in the changes between them, which met our mark. The first figure is 42% in RPBE, 52% in BEEF-vdW and 23% in r²SCAN+rVV10. For the face's state against the deepest, beside the enthalpy of segregation, in 15 cases (C, S, Si and H), rev-vdW-DF2 was off by a mean 0.29 eV (23% of their mean size), and by 56% in the changes between them, which missed our mark. The first figure is 25% in RPBE, 25% in BEEF-vdW and 30% in r²SCAN+rVV10. Those on a lattice site were off by 0.70 eV (50%) and 0.75 eV (79%), against measurements that we had marked beforehand as weak.", "In random samples, the differences between a case's states and tops moved by a mean 0.01 eV (1% of their mean size) and at most 0.10 eV, in 174 cases, with two more k-points each way in rev-vdW-DF2. Lone atoms' formation energies then moved by a mean 0.01 eV (1% of their mean size) and at most 0.14 eV, in 171 cases. The Bader charges' grid wasn't tested.", "Our DFT code, a second code with its own datasets, differed on the energies between states and tops by a mean 0.02 eV (1% of their mean size) and at most 0.14 eV, in 122 cases, and in r²SCAN+rVV10 by a mean 0.02 eV (1% of their mean size) and at most 0.15 eV, in 122 cases. It didn't repeat the formation energies.", "On lattice sites, a larger slab moved those differences in rev-vdW-DF2 by a mean 0.11 eV (13% of their mean size) and at most 0.53 eV, in 18 cases, and the formation energies by a mean 0.09 eV (5% of their mean size) and at most 0.59 eV, in 20 cases.", "Between the atoms, a larger slab moved those differences in rev-vdW-DF2 by a mean 0.08 eV (4% of their mean size) and at most 0.37 eV, in 9 cases, and the formation energies by a mean 0.05 eV (4% of their mean size) and at most 0.20 eV, in 9 cases.", "With three times the starts, on the same potential, 1 of 119 states and 1 of 15 tops were new or over 0.05 eV lower."], "sites": [{"site_under_the_outermost_atoms_Å": 0.7, "the_guest_lies": "beside or over the vacancy, rather than in it", "formation_energy_eV": {"rev-vdW-DF2": 0.73, "RPBE": 1.14, "BEEF-vdW": 0.81, "r²SCAN+rVV10": 1.01, "range": "0.41 eV, 44% of their mean size", "signs": "agree"}, "energy_over_that_at_4.1_Å_eV": {"rev-vdW-DF2": -2.57, "RPBE": -2.69, "BEEF-vdW": -2.84, "r²SCAN+rVV10": -2.99, "range": "0.42 eV, 15% of their mean size", "signs": "agree"}, "in_rev-vdW-DF2": {"move_off_the_site_Å": 2.17, "height_over_the_clean_face's_outermost_atoms_Å": 0.89, "nearest_neighbours_Å": {"Si": [2.42, 2.62], "Nb": [2.8]}, "bader_charge_e": -0.4, "largest_move_of_a_film_atom_Å": 0.83, "it_and_its_neighbours_Å": "As 0.00 0.00 0.89; Si -1.96 0.80 -0.29; Si 2.40 0.42 -0.06; Nb -1.09 -1.55 -1.17"}}, {"site_under_the_outermost_atoms_Å": 1.2, "the_guest_lies": "beside or over the vacancy, rather than in it", "formation_energy_eV": {"rev-vdW-DF2": 1.4, "RPBE": 2.0, "BEEF-vdW": 1.65, "r²SCAN+rVV10": 1.98, "range": "0.60 eV, 34% of their mean size", "signs": "agree"}, "energy_over_that_at_4.1_Å_eV": {"rev-vdW-DF2": -1.9, "RPBE": -1.83, "BEEF-vdW": -2.0, "r²SCAN+rVV10": -2.02, "range": "0.19 eV, 10% of their mean size", "signs": "agree"}, "in_rev-vdW-DF2": {"move_off_the_site_Å": 1.52, "height_over_the_clean_face's_outermost_atoms_Å": -0.13, "nearest_neighbours_Å": {"Si": [2.44, 2.72], "Nb": [2.75]}, "bader_charge_e": -0.4, "largest_move_of_a_film_atom_Å": 0.91, "it_and_its_neighbours_Å": "As 0.00 0.00 -0.13; Si 2.26 -0.91 -0.13; Si 1.50 1.55 -1.79; Nb 0.33 -2.35 -1.53"}}, {"site_under_the_outermost_atoms_Å": 3.3, "the_guest_lies": "in the site", "formation_energy_eV": {"rev-vdW-DF2": 3.03, "RPBE": 3.57, "BEEF-vdW": 3.36, "r²SCAN+rVV10": 3.68, "range": "0.65 eV, 19% of their mean size", "signs": "agree"}, "energy_over_that_at_4.1_Å_eV": {"rev-vdW-DF2": -0.27, "RPBE": -0.26, "BEEF-vdW": -0.29, "r²SCAN+rVV10": -0.32, "range": "0.06 eV, 21% of their mean size", "signs": "agree"}, "in_rev-vdW-DF2": {"move_off_the_site_Å": 0.72, "height_over_the_clean_face's_outermost_atoms_Å": -3.16, "nearest_neighbours_Å": {"Si": [2.49, 2.52, 2.54, 2.57, 2.86, 2.86, 2.89], "Nb": [2.8, 2.84]}, "bader_charge_e": -0.57, "largest_move_of_a_film_atom_Å": 0.36, "it_and_its_neighbours_Å": "As 0.00 0.00 -3.16; Si -2.09 -1.02 -2.27; Si -0.49 -0.59 -5.56; Si 0.77 0.53 -0.81; Si -1.88 1.45 -4.12; Nb -0.54 -2.69 -3.69; Nb -1.75 1.53 -1.53; Si 1.85 -1.65 -4.59; Si 0.63 -2.00 -1.22; Si 0.73 2.66 -2.29"}}, {"site_under_the_outermost_atoms_Å": 4.1, "the_guest_lies": "in the site", "formation_energy_eV": {"rev-vdW-DF2": 3.3, "RPBE": 3.83, "BEEF-vdW": 3.65, "r²SCAN+rVV10": 4.0, "range": "0.70 eV, 19% of their mean size", "signs": "agree"}, "in_rev-vdW-DF2": {"move_off_the_site_Å": 0.71, "height_over_the_clean_face's_outermost_atoms_Å": -3.87, "nearest_neighbours_Å": {"Si": [2.49, 2.61, 2.62, 2.65, 2.85, 2.85, 2.93], "Nb": [2.71, 2.89]}, "bader_charge_e": -0.48, "largest_move_of_a_film_atom_Å": 0.41, "it_and_its_neighbours_Å": "As 0.00 0.00 -3.87; Si 2.17 -0.98 -3.14; Si -0.68 -2.23 -5.04; Si 0.58 2.34 -2.85; Si 1.93 1.39 -5.05; Nb 0.68 0.07 -1.24; Si -1.73 1.20 -1.95; Si -0.49 -2.10 -2.00; Nb 1.80 -1.14 -5.82; Si -0.62 -0.09 -6.73"}}], "doubts": ["Some of these results are doubtful; see the notes after them."], "notes_on_the_results": {"doubts": ["The state at 1.2 Å isn't the lowest that was found. A structure with one of the film's atoms moved by over 1.5 Å lies 0.42 eV lower, in rev-vdW-DF2 on the structures' mesh, and such structures weren't sought for themselves.", "The state at 3.3 Å isn't the lowest that was found. A structure with one of the film's atoms moved by over 1.5 Å lies 0.64 eV lower, in rev-vdW-DF2 on the structures' mesh, and such structures weren't sought for themselves.", "The state at 4.1 Å isn't the lowest that was found. A structure with one of the film's atoms moved by over 1.5 Å lies 0.19 eV lower, in rev-vdW-DF2 on the structures' mesh, and such structures weren't sought for themselves."]}, "run_times": ["rev-vdW-DF2 single points on a crystal at several volumes in VASP, 2 runs (1 to 9 atoms): 382 to 774 s each on 16 vCPUs (AMD EPYC).", "RPBE single points on a crystal at several volumes in VASP, 2 runs (1 to 9 atoms): 25 to 153 s each on 16 vCPUs (AMD EPYC, Intel Xeon).", "BEEF-vdW single points on a crystal at several volumes in VASP, 2 runs (1 to 9 atoms): 380 to 795 s each on 16 vCPUs (AMD EPYC).", "r²SCAN+rVV10 single points on a crystal at several volumes in VASP, 2 runs (1 to 9 atoms): 96 to 637 s each on 16 vCPUs (AMD EPYC).", "a search with the learned potential PET-MAD, 5 runs (76 atoms): 61 to 132 s each on 16 vCPUs (AMD EPYC).", "rev-vdW-DF2 relaxation of a slab in VASP, with the learned potential PET-MAD choosing the steps, 14 runs (76 atoms): 522 to 2,401 s each on 16 vCPUs (AMD EPYC, Intel Xeon).", "rev-vdW-DF2 single point on a slab in VASP, with Bader's charges by critic2, 5 runs (76 atoms): 550 to 1,093 s each on 16 vCPUs (AMD EPYC, Intel Xeon).", "RPBE, BEEF-vdW and r²SCAN+rVV10 single points on a slab in VASP, 4 runs (76 atoms): 3,001 to 7,055 s each on 16 vCPUs (AMD EPYC, Intel Xeon).", "rev-vdW-DF2 test for spin in VASP, 5 runs (76 atoms): 827 to 1,521 s each on 16 vCPUs (AMD EPYC, Intel Xeon).", "RPBE, BEEF-vdW and r²SCAN+rVV10 single points on a slab in VASP (76 atoms): 1,642 s on 32 vCPUs (Intel Xeon).", "rev-vdW-DF2 relaxation of a molecule, and its single points in four functionals, in VASP, 2 runs (2 to 4 atoms): 132 to 254 s each on 16 vCPUs (AMD EPYC)."]}